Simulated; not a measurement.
{"formula": "Sr2InTaO6", "space_group": "P2_1/c", "property": "spin–orbit splittings at the band edges", "method": {"name": "r²SCAN with spin–orbit coupling", "program": "dft", "known_error": "In our tests on 11 semiconductors with no atom heavier than tellurium, r²SCAN's split-off energies were typically 5% under the measured ones (in Carrier and Wei, arXiv:cond-mat/0403409), while its gaps are usually too narrow, and its spin splittings have had only one test against measurement (Sakano et al., arXiv:1205.3005)."}, "notes": ["The bands, and so the gap, were made self-consistent with spin–orbit coupling, with no atom moved.", "The crystal has an inversion, which with time reversal keeps every level twofold, so no band's spins are split.", "Coordinates of k are in the reciprocal axes of the conventional cell.", "The remaining notes are on the crystal's structure and ground state.", "In a wide-gap oxide of Ti, V, Nb, Ta, Mo or W, the gap in r²SCAN is typically 0 to 15% below the measured edge of absorption, by our tests."], "values": {"r²SCAN_gap_without_the_coupling_eV": 4.8, "r²SCAN_gap_with_the_coupling_eV": 4.76, "valence_top_at": "near k = (0.29, 0.27, −0.25)", "conduction_bottom_at": "Γ", "valence_spin_splitting_meV": 0, "valence_spin_splitting_coefficient_α_eV_Å": 0, "conduction_spin_splitting_meV": 0, "conduction_spin_splitting_coefficient_α_eV_Å": 0}, "measured": ["Measured: band gap 3.84 eV (powder, diffuse reflectance)."], "structure": {"cell": {"a": 5.734, "b": 5.766, "c": 9.934, "beta": 125.18}, "sites": [["Sr", "4e", 0.2554, 0.0295, 0.7496], ["In", "2a", 0, 0, 0], ["Ta", "2d", 0.5, 0, 0.5], ["O", "4e", 0.1918, 0.016, 0.2606], ["O", "4e", 0.2613, 0.7059, 0.0349], ["O", "4e", 0.333, 0.2259, 0.0372]], "relaxed_in": "r²SCAN", "starting_structure": "a measured one from the Crystallography Open Database"}, "ground_state": {"method": "r²SCAN", "program": "dft", "energy_above_hull_meV_per_atom": 0, "magnetic_order": "none"}, "notes_on_the_results": {"notes": ["Without the coupling, neither edge is a threefold level that lies clear of the other bands, so no split-off energy is given."]}, "run_times": {"this_property": ["r²SCAN+SOC single point with band energies (20 atoms, 36 k-points, with a search for the band edges): 14 min on 16 vCPUs (AMD EPYC)."]}}